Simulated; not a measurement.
{"formula": "NpSbTe", "space_group": "P4/nmm", "property": "Mössbauer parameters", "of": {"nucleus": "121Sb"}, "method": {"name": "r²SCAN+rVV10", "program": "dft", "known_error": "In our tests its isomer shifts missed 16 measured ones by 0.5 mm/s on average, and its quadrupole couplings missed 83 measured ones of various elements, three of them Sb's, by 10% in the median."}, "notes": ["The parameters are for atoms at rest. Velocities are for the γ ray of 37.13 keV. The coupling is eQVzz, for the ground level's tabulated quadrupole moment Q of −543 mb (Stone, IAEA, INDC(NDS)-0833, 2021).", "The hyperfine field rests on the calculated magnetic order, leaves out its orbital and dipolar parts, and isn't given as a value. At Sb in Pd₂MnSb it was 15% too large (Phys. Rev. C 13, OSTI 7362589).", "The isomer shift is against InSb, from the density at the nucleus by a straight line that is fitted to the measured shifts of 16 sites. In our tests that line put InSb itself at +0.47 mm/s, and not at zero. How well it ranks similar crystals hasn't been tested.", "Spin–orbit coupling is left out, which can move the gradients at and beside Np, Sb and Te. In our tests it moved some heavy elements' by next to nothing, and Bi's in Bi₂Se₃ by over half.", "The gradients are those of the magnetic state, whose order, uneven filling of the orbitals or slight distortion can give a site a gradient or an asymmetry that the structure's symmetry forbids.", "The remaining notes are on the crystal's structure and ground state.", "A partly filled 5f shell has several states in r²SCAN, and a calculation can end in one that is up to 0.1 eV per atom above the lowest, with another gap and another ranking of the magnetic orders. In our tests, r²SCAN's volumes for metals with moments on uranium, plutonium or americium ran from 6% too small to 15% too large.", "The ground state's moments on neptunium are the spins alone, without the orbital moments that spin–orbit coupling brings. The real moments on neptunium, and their order, may be quite different, and in many such metals they vanish.", "DFT can miss strong correlation in the 5f bands of neptunium, so the real states at the Fermi level may be quite different.", "r²SCAN+rVV10 can give a metal moments that are too large, or that the real one lacks, and can choose the wrong order."], "caution": "The crystal's structure or ground state is in some doubt; see the notes after the results.", "values": {"sites": {"Sb": {"isomer_shift_mm_per_s": -0.89, "quadrupole_coupling_mm_per_s": 18.87, "Vzz_1e21_V_per_m2": -43.0, "asymmetry": 0.02, "Vzz_axis": "along c", "contact_hyperfine_field_T": null}}}, "structure": {"origin_choice": 2, "cell": {"a": 4.325, "c": 9.305}, "sites": [["Np", "2c", 0.25, 0.25, 0.2749], ["Sb", "2a", 0.75, 0.25, 0], ["Te", "2c", 0.25, 0.25, 0.6283]], "relaxed_in": "r²SCAN+rVV10", "starting_structure": "a calculated one from the Materials Project"}, "ground_state": {"method": "r²SCAN+rVV10", "program": "dft", "energy_above_hull_meV_per_atom": 0, "magnetic_order": "antiferromagnetic"}, "notes_on_the_results": {"notes": ["At Sb the calculation gives a contact hyperfine field of size 6.2 T.", "By Löwdin's projections, Sb's valence shell holds 1.62 s and 3.32 p electrons, of which the p orbital along the axis of Vzz holds 1.37 electrons, and the two across it 0.98 each on average. These counts move charge from anions to cations, so they compare only between sites with like neighbours, and to about 0.03 electron. In our tests such counts followed large changes of a gradient, but not always those of about 10%. In a few test crystals an s electron was worth about −19 mm/s of shift, and a p electron +1.", "The remaining notes are on the crystal's structure and ground state.", "In its magnetic order, a distortion strains the crystal by up to 0.7% and shifts atoms by up to 0.04 Å, which is averaged out in the structure that is given.", "The ground state's bands, in r²SCAN+rVV10, touch or overlap only slightly, and that functional can close a real gap.", "Spin–orbit coupling takes the ground state's density of states at the Fermi level from 0.15 to 0.19 per eV per atom."]}, "run_times": {"this_property": ["r²SCAN+rVV10 single point with electric field gradients, 2 runs (12 atoms, spin-polarised): 96 s (252 k-points) and 3.0 min (550 k-points) on 16 vCPUs (AMD EPYC).", "r²SCAN+rVV10 single point (12 atoms, 252 k-points, spin-polarised): 2.0 min on 16 vCPUs (AMD EPYC).", "Together these used 1.8 vCPU-hours."]}}